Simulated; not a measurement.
{"material": "amorphous SiO₂/largely crystalline HfO₂ with an oxide layer of 75% Gd and 25% Lu", "family": "dipole layers between amorphous silica and largely crystalline hafnia", "design": {"dopant": "Gd", "codopant": "Lu", "share": 25}, "added_cations_1e14_per_cm2": {"Gd": 5.44, "Lu": 1.81}, "method": "Learned potentials made this structure. NEP89 quenched the two films, and PET-MAD relaxed them, and then, with every mass set to 25 u, melted the middle of the stack at 5000 K, held it at 3200 K for 4.5 ps, cooled it to 1400 K in 9 ps and then to 100 K, and relaxed it. r²SCAN in VASP at 420 eV (PAW, Γ point, dipole correction) then relaxed it for up to 12 steps, towards 0.12 eV/Å. Atoms tagged 0 stayed where the potentials put them, and those tagged 2 moved as one body. A threshold shift is the vacuum step of a blank, which is the same stack with a layer of HfO₂, less this stack's. The learned potential is poor for open 4f shells, so it melted Y in place of Gd, and only the DFT relaxation tells the two apart. There Gd is trivalent, with its 4f electrons held in the core, so their levels are left out of the gap. Our DFT code has no PAW file of Eu, Gd or Yb with 4f in the core, so VASP calculated these cells. The undoped ones are our DFT code's.", "check_against_measurements": "This method missed its check: for six elements, differences between mean shifts were 0.32 V off, where 0.25 was allowed and predicting no change gives 0.44. That supports a large change's direction, and not its size. The other quantities are unchecked. Measured with Gd alone, in other stacks: about −0.35 V from a cap of unknown dose, though +0.11 V without the gate's silicon overlayer (Caraveo-Frescas et al., Applied Physics Letters, 2012). No measured shift was compared for Lu.", "limits": "There is no silicon channel, gate metal or fixed charge, and the layer was put at the interface by hand. The potentials have no explicit long-range electrostatics. PET-MAD's energies favour large dipoles more than r²SCAN's do, so it probably exaggerates differences between layers. The slab's free faces can set its gap. The melt's height is fixed by an assumed volume for each oxide, which the added thickness mostly repeats.", "note": "This is one small glass. Its step scatters from glass to glass by 0.6 to 1.2 V, depending on the layer, so only the mean of many is a prediction. A state's shares are of its weight inside VASP's PAW spheres, and another division would give other shares.", "zero_of_the_shifts": "The blank only adds HfO₂ to HfO₂, which should shift nothing, yet its vacuum step lies 0.26 ± 0.05 V from that of the stack with no layer, for an unknown cause. So the zero of these shifts is unsure by about that much, and those from the blank were mostly more negative than the measured ones.", "threshold_shift_of_all_cells_V": {"mean": -0.464, "standard_error": 0.085, "cells": 128, "mean_from_the_stack_with_no_layer": -0.2}, "r2SCAN": {"vacuum_step_hafnia_less_silica_eV": -0.318, "slab_gap_eV": 4.25, "highest_filled_state_shares": {"O": 0.94, "Si": 0.0, "Hf": 0.06, "Gd": 0.0, "Lu": 0.0}, "lowest_empty_state_shares": {"O": 0.22, "Si": 0.05, "Hf": 0.14, "Gd": 0.54, "Lu": 0.04}, "threshold_shift_V": -1.047, "largest_force_left_eV_per_angstrom": 0.308, "dopants": {"Gd": {"effective_coordination_number": 5.4, "oxygen_bond_angstrom": 2.31, "share_of_its_oxygens_on_Si": 0.58, "share_of_its_oxygens_on_Hf": 0.54}, "Lu": {"effective_coordination_number": 5.81, "oxygen_bond_angstrom": 2.194, "share_of_its_oxygens_on_Si": 0.42, "share_of_its_oxygens_on_Hf": 0.67}}, "Si_O_Si_bridges": 39, "oxygens_on_one_Si": 18, "O_O_bonds": 0}, "structure_from_the_learned_potentials": {"cell_angstrom": [10.5, 10.5, 29.0], "elements": "O O O O O Si Si O Si Si Si Si O O O O O O Si O O O Si O Si Si O Si Si O O O O O O Si O O O O Si O O O O Si Si Si O O O Si Si Si O O O O O O O Si O O O Si O O Si Si O O Hf O O O Hf Hf O O O O Hf O O Hf O O Hf O Hf O O O Hf O O O O O Hf Hf O O O O O O O Hf O O O O O O O Hf Hf Hf Hf O O O O O Hf O O Hf Hf O O Hf Hf O O Hf Hf O Hf Hf O O O Gd Gd O Lu Lu O O O Gd Gd O O O O O Gd Gd O O", "tags": "00011101110100101100001110110011101000110001010010101100001001111000111112211211212111211122221112222112222221121112112221112222221211211211122111111111111111111111", "positions_angstrom": [[0.65, 7.372, 8.492], [7.923, 1.244, 8.721], [8.606, 9.774, 5.708], [8.717, 3.496, 12.516], [4.549, 9.071, 11.182], [7.679, 6.85, 9.87], [7.054, 9.508, 6.151], [1.646, 2.953, 17.01], [7.978, 2.838, 9.088], [8.932, 9.887, 14.251], [3.577, 5.791, 7.083], [4.6, 4.866, 15.714], [9.646, 9.429, 8.016], [1.666, 3.479, 5.156], [9.077, 7.714, 10.077], [0.365, 2.667, 7.254], [10.232, 5.369, 11.471], [4.425, 6.321, 10.55], [6.63, 6.561, 6.886], [2.725, 1.775, 6.778], [2.504, 6.864, 6.484], [7.392, 6.573, 8.331], [1.861, 1.397, 16.536], [4.576, 3.453, 14.879], [5.206, 2.28, 10.452], [6.426, 0.661, 8.458], [5.381, 0.825, 9.661], [8.935, 4.372, 11.236], [10.016, 9.482, 6.448], [9.395, 3.806, 5.384], [9.196, 3.426, 9.947], [7.849, 5.548, 10.816], [3.469, 10.083, 13.283], [0.58, 0.2, 6.265], [2.668, 0.222, 10.868], [1.262, 1.297, 7.268], [8.175, 3.65, 7.696], [7.003, 2.709, 5.457], [6.642, 3.015, 10.067], [6.591, 7.768, 10.574], [0.353, 3.848, 6.108], [1.536, 0.612, 8.696], [5.041, 6.431, 7.175], [4.191, 3.547, 10.096], [3.737, 4.37, 6.337], [5.162, 7.578, 11.346], [5.783, 1.675, 5.766], [3.136, 2.977, 5.772], [1.223, 6.884, 12.691], [4.432, 2.27, 5.039], [3.246, 5.765, 15.539], [7.929, 3.869, 6.11], [3.498, 5.064, 10.026], [1.187, 0.399, 10.302], [6.676, 9.743, 7.724], [6.801, 7.912, 5.981], [5.627, 1.62, 7.401], [6.175, 0.134, 5.325], [7.822, 8.919, 13.534], [0.434, 5.36, 6.724], [0.163, 8.031, 6.031], [10.24, 8.504, 9.199], [0.457, 9.392, 10.331], [4.756, 1.46, 11.834], [5.378, 7.277, 12.904], [0.928, 6.899, 6.937], [2.892, 5.455, 8.515], [7.207, 5.324, 5.999], [3.944, 10.475, 11.775], [1.218, 5.33, 12.202], [0.406, 1.404, 11.255], [2.261, 4.971, 11.046], [6.706, 7.354, 14.455], [1.526, 0.12, 21.948], [10.27, 8.225, 23.958], [5.838, 9.427, 18.724], [5.195, 2.384, 16.499], [3.273, 1.536, 22.431], [1.604, 8.356, 18.362], [7.218, 2.994, 16.69], [6.775, 0.167, 23.903], [4.412, 7.112, 17.832], [10.271, 6.785, 22.434], [8.241, 0.608, 18.085], [7.461, 4.074, 19.767], [8.793, 10.19, 19.881], [5.022, 7.9, 22.144], [4.764, 4.256, 17.21], [1.754, 9.984, 19.754], [1.4, 5.815, 17.734], [5.023, 9.373, 23.533], [8.534, 5.371, 21.948], [3.272, 0.167, 23.904], [8.519, 7.897, 22.146], [0.638, 2.493, 18.871], [3.105, 1.216, 20.222], [2.922, 8.913, 15.768], [6.769, 8.226, 23.961], [5.022, 2.651, 22.141], [6.774, 5.416, 23.903], [5.023, 4.122, 23.532], [1.539, 5.843, 19.748], [8.933, 9.851, 15.9], [10.275, 5.416, 23.908], [3.273, 5.418, 23.906], [3.273, 8.227, 23.959], [8.534, 0.12, 21.948], [1.525, 5.37, 21.949], [10.275, 0.165, 23.906], [2.666, 7.334, 16.951], [8.93, 5.726, 17.872], [8.523, 2.648, 22.146], [3.652, 9.266, 19.949], [10.207, 6.496, 20.243], [9.733, 3.629, 15.323], [1.522, 7.898, 22.148], [8.351, 6.233, 13.918], [7.169, 9.339, 17.049], [3.271, 6.787, 22.433], [6.77, 6.787, 22.434], [1.523, 9.372, 23.534], [6.2, 0.585, 16.072], [6.924, 1.116, 20.33], [1.442, 3.944, 19.777], [5.027, 0.124, 21.948], [10.275, 2.976, 23.955], [8.523, 9.371, 23.533], [6.771, 2.977, 23.957], [1.526, 2.648, 22.144], [1.525, 4.122, 23.533], [7.406, 2.453, 18.741], [3.275, 2.976, 23.958], [5.401, 1.907, 18.479], [4.906, 7.679, 19.582], [6.772, 1.538, 22.432], [9.426, 2.865, 18.062], [10.21, 1.316, 20.228], [8.526, 4.122, 23.533], [4.945, 0.45, 19.821], [8.396, 8.62, 18.626], [8.31, 5.799, 19.767], [10.274, 1.535, 22.432], [5.024, 5.372, 21.947], [3.285, 6.646, 20.32], [6.706, 6.9, 20.245], [9.412, 7.397, 12.533], [9.963, 7.627, 17.408], [5.75, 8.595, 15.706], [9.045, 1.676, 16.16], [4.495, 10.13, 15.139], [0.806, 1.114, 15.356], [10.279, 9.227, 13.576], [0.841, 7.152, 15.613], [1.17, 4.736, 15.675], [10.367, 2.322, 13.19], [10.462, 9.263, 20.162], [3.45, 1.151, 16.282], [7.941, 7.51, 16.226], [8.826, 0.978, 14.009], [5.981, 5.641, 15.303], [8.093, 4.993, 15.937], [1.753, 8.536, 14.023], [1.403, 0.677, 18.003], [1.224, 4.254, 13.4]]}, "structure_after_r2SCAN": {"cell_angstrom": [10.5, 10.5, 29.0], "elements": "O O O O O Si Si O Si Si Si Si O O O O O O Si O O O Si O Si Si O Si Si O O O O O O Si O O O O Si O O O O Si Si Si O O O Si Si Si O O O O O O O Si O O O Si O O Si Si O O Hf O O O Hf Hf O O O O Hf O O Hf O O Hf O Hf O O O Hf O O O O O Hf Hf O O O O O O O Hf O O O O O O O Hf Hf Hf Hf O O O O O Hf O O Hf Hf O O Hf Hf O O Hf Hf O Hf Hf O O O Gd Gd O Lu Lu O O O Gd Gd O O O O O Gd Gd O O", "tags": "00011101110100101100001110110011101000110001010010101100001001111000111112211211212111211122221112222112222221121112112221112222221211211211122111111111111111111111", "positions_angstrom": [[0.65, 7.372, 8.492], [7.923, 1.244, 8.721], [8.606, 9.774, 5.708], [8.821, 3.523, 12.496], [4.606, 9.133, 11.166], [7.705, 6.857, 9.866], [7.054, 9.508, 6.151], [1.797, 3.006, 16.997], [8.024, 2.842, 9.099], [9.038, 9.968, 14.252], [3.577, 5.791, 7.083], [4.76, 4.922, 15.702], [9.646, 9.429, 8.016], [1.666, 3.479, 5.156], [9.092, 7.737, 10.051], [0.365, 2.667, 7.254], [10.318, 5.407, 11.448], [4.453, 6.391, 10.542], [6.63, 6.561, 6.886], [2.725, 1.775, 6.778], [2.504, 6.864, 6.484], [7.392, 6.573, 8.331], [2.029, 1.448, 16.527], [4.717, 3.501, 14.883], [5.251, 2.335, 10.443], [6.426, 0.661, 8.458], [5.394, 0.865, 9.662], [9.024, 4.407, 11.221], [10.016, 9.482, 6.448], [9.395, 3.806, 5.384], [9.259, 3.46, 9.917], [7.918, 5.559, 10.798], [3.604, 10.162, 13.296], [0.58, 0.2, 6.265], [2.695, 0.248, 10.893], [1.262, 1.297, 7.268], [8.175, 3.65, 7.696], [7.003, 2.709, 5.457], [6.707, 3.027, 10.09], [6.633, 7.788, 10.573], [0.353, 3.848, 6.108], [1.536, 0.612, 8.696], [5.041, 6.431, 7.175], [4.273, 3.614, 10.059], [3.737, 4.37, 6.337], [5.208, 7.635, 11.353], [5.783, 1.675, 5.766], [3.136, 2.977, 5.772], [1.314, 6.937, 12.681], [4.432, 2.27, 5.039], [3.41, 5.83, 15.547], [7.929, 3.869, 6.11], [3.55, 5.114, 10.02], [1.218, 0.402, 10.307], [6.676, 9.743, 7.724], [6.801, 7.912, 5.981], [5.627, 1.62, 7.401], [6.175, 0.134, 5.325], [7.921, 9.009, 13.534], [0.434, 5.36, 6.724], [0.163, 8.031, 6.031], [10.258, 8.517, 9.198], [0.501, 9.384, 10.329], [4.782, 1.536, 11.818], [5.458, 7.36, 12.912], [0.928, 6.899, 6.937], [2.892, 5.455, 8.515], [7.207, 5.324, 5.999], [4.004, 10.534, 11.769], [1.296, 5.384, 12.198], [0.413, 1.417, 11.221], [2.332, 4.993, 11.047], [6.832, 7.418, 14.444], [1.696, 0.175, 21.909], [10.44, 8.28, 23.919], [5.976, 9.513, 18.709], [5.364, 2.449, 16.503], [3.444, 1.591, 22.393], [1.869, 8.452, 18.35], [7.38, 3.038, 16.694], [6.945, 0.222, 23.864], [4.621, 7.204, 17.819], [10.442, 6.84, 22.396], [8.395, 0.676, 18.067], [7.639, 4.145, 19.737], [8.938, 10.263, 19.845], [5.192, 7.954, 22.106], [4.972, 4.328, 17.2], [1.944, 10.042, 19.737], [1.604, 5.916, 17.76], [5.193, 9.428, 23.494], [8.704, 5.426, 21.91], [3.443, 0.222, 23.865], [8.69, 7.952, 22.108], [0.804, 2.532, 18.848], [3.265, 1.281, 20.184], [3.123, 8.968, 15.761], [6.939, 8.28, 23.922], [5.192, 2.706, 22.102], [6.944, 5.471, 23.865], [5.193, 4.177, 23.493], [1.726, 5.874, 19.759], [9.062, 9.925, 15.9], [10.446, 5.471, 23.869], [3.443, 5.472, 23.867], [3.444, 8.282, 23.92], [8.704, 0.174, 21.91], [1.695, 5.424, 21.91], [10.445, 0.22, 23.867], [2.872, 7.402, 16.951], [9.127, 5.822, 17.876], [8.693, 2.703, 22.107], [3.829, 9.341, 19.964], [10.39, 6.557, 20.21], [9.866, 3.656, 15.326], [1.692, 7.953, 22.109], [8.464, 6.314, 13.872], [7.306, 9.384, 17.031], [3.441, 6.842, 22.394], [6.94, 6.842, 22.396], [1.693, 9.427, 23.495], [6.351, 0.656, 16.07], [7.094, 1.189, 20.302], [1.571, 3.989, 19.751], [5.198, 0.179, 21.909], [10.445, 3.03, 23.917], [8.693, 9.426, 23.495], [6.941, 3.032, 23.918], [1.696, 2.703, 22.105], [1.695, 4.176, 23.494], [7.567, 2.52, 18.73], [3.445, 3.031, 23.919], [5.562, 1.982, 18.47], [5.072, 7.753, 19.575], [6.942, 1.593, 22.394], [9.59, 2.906, 18.059], [10.385, 1.363, 20.214], [8.696, 4.176, 23.494], [5.108, 0.523, 19.8], [8.468, 8.684, 18.634], [8.479, 5.862, 19.755], [10.444, 1.59, 22.393], [5.194, 5.427, 21.908], [3.462, 6.709, 20.295], [6.869, 6.954, 20.222], [9.514, 7.503, 12.486], [10.186, 7.763, 17.538], [5.896, 8.678, 15.667], [9.156, 1.736, 16.166], [4.652, 10.21, 15.13], [0.975, 1.142, 15.347], [10.387, 9.336, 13.56], [1.007, 7.258, 15.648], [1.298, 4.829, 15.694], [10.504, 2.375, 13.212], [10.615, 9.324, 19.98], [3.621, 1.22, 16.274], [8.063, 7.584, 16.203], [8.921, 1.063, 14.036], [6.119, 5.711, 15.259], [8.243, 5.086, 15.951], [1.879, 8.614, 14.026], [1.587, 0.726, 17.991], [1.336, 4.32, 13.401]]}, "run_times": ["melt and quench of 2 cells with the learned potential PET-MAD, 64 runs (164 atoms): 1,991 to 5,593 s each on 4 vCPUs (AMD EPYC, Intel Xeon).", "r²SCAN relaxation in VASP, 128 runs (164 atoms): 2,190 to 6,919 s each on 16 vCPUs (AMD EPYC, Intel Xeon).", "a step, with no result as it stopped with an error, 8 runs: 3,705 to 4,633 s each on 16 vCPUs (AMD EPYC, Intel Xeon)."]}